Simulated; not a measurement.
{"formula": "LaNiZn2Al", "space_group": "Imm2", "property": "Bader charges", "method": {"name": "r²SCAN, with Bader's analysis of the density", "program": "our DFT code", "known_error": "In our tests on over 100 crystals, our DFT code's and VASP's mean charges of an element differed by 0.01 e in the median, and by about 0.3 e at most, in perchlorates, where our DFT code's match a calculation with all the electrons."}, "notes": ["Sites are numbered by element in the order of the structure's list, and are given only where an element's atoms differ by 0.05 e or more.", "A Bader charge is not an oxidation state: in a salt it's usually smaller, and in an alloy it also counts how the atoms share the space.", "Our own script averages the atoms' charges, and gives any maximum of the density on a bond between two like atoms of a non-metal or metalloid to those atoms.", "Electrons between the atoms, as in an electride, count as an atom's unless the density has a maximum there."], "values": {"mean_charges_e": {"La": 1.48, "Ni": -1.36, "Zn": -0.52, "Al": 0.91}, "charges_of_unlike_sites_e": {"Zn1": -0.8, "Zn2": -0.24}, "mean_basin_volumes_Å3": {"La": 22.1, "Ni": 20.4, "Zn": 18.5, "Al": 13.0}}, "structure": {"cell": {"a": 4.057, "b": 4.236, "c": 10.779}, "sites": [["La", "2a", 0, 0, 0], ["Ni", "2a", 0, 0, 0.3838], ["Zn", "2a", 0, 0, 0.6127], ["Zn", "2b", 0, 0.5, 0.2609], ["Al", "2b", 0, 0.5, 0.7595]], "relaxed_in": "r²SCAN", "starting_structure": "a calculated one from the Alexandria database"}, "ground_state": {"method": "r²SCAN", "program": "our DFT code", "energy_above_hull_meV_per_atom": 112, "magnetic_order": "none"}, "run_times": {"this_property": ["Our DFT code, r²SCAN single point with Bader charges (5 atoms, 960 k-points): 40 s on 4 vCPUs (Intel Xeon)."]}}